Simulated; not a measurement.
{"formula": "LaRuZn2", "space_group": "C2/c", "property": "plasma frequency and Fermi velocity", "method": {"name": "r²SCAN", "program": "The DFT code and BoltzTraP2 26.3.1", "known_error": "In our tests on 28 metals, its plasma frequencies missed the measured ones by 13% in the median and were mostly too high, most of all in the magnets Fe and FeSn, at 1.7 and 2.6 times the measured."}, "notes": ["BoltzTraP2 interpolated the bands from 979 irreducible k-points. The sums over the Fermi surface are at 300 K, without spin–orbit coupling. The plasma frequency is Drude's, unscreened. All electrons are taken to have one mean free path λ, which isn't calculated. Correlations that make electrons heavier are left out."], "caution": "The crystal's structure or ground state is in some doubt; see the notes after the results.", "structure": {"cell": {"a": 6.112, "b": 11.452, "c": 4.928, "beta": 114.64}, "sites": [["La", "4e", 0, 0.1354, 0.25], ["Ru", "4e", 0, 0.7893, 0.25], ["Zn", "8f", 0.1051, 0.4038, 0.0471]], "relaxed_in": "r²SCAN", "starting_structure": "a calculated one from the Open Quantum Materials Database"}, "values": {"plasma_frequency_eV": 3.41, "rms_fermi_velocity_1e5_m_per_s": 3.97, "resistivity_times_mean_free_path_1e-16_ohm_m2": 18.4, "lowest_plasma_frequency_eV": 2.6, "highest_plasma_frequency_eV": 4.41, "resistivity_times_mean_free_path_along_best_axis_1e-16_ohm_m2": 11.9, "resistivity_times_mean_free_path_along_worst_axis_1e-16_ohm_m2": 30.3}, "ground_state": {"method": "r²SCAN", "program": "dft", "energy_above_hull_meV_per_atom": 28, "magnetic_order": "none"}, "notes_on_the_results": {"notes": ["The plasma frequency is 4.41 eV at 11° from c, 2.92 at 11° from the normal to the bc plane and 2.60 along b, with a root mean square of 3.41. On their own k-mesh, these sums have 0.55 states per eV and atom at the Fermi level.", "The resistivity times λ is 11.9 × 10⁻¹⁶ Ω m² at 11° from c, 21.8 at 11° from the normal to the bc plane and 30.3 along b, with a harmonic mean of 18.4.", "The remaining notes are on the crystal's structure and ground state.", "The crystal lies 28 meV per atom above another structure of this formula, one built by analogy with a form of Ca₂LaRu, in space group Pnma."]}, "run_times": {"this_property": ["r²SCAN single point with band energies, 5 runs (8 atoms, 280 k-points): from 7 s (bands at 144 k-points) to 31 s (bands at 979 k-points) on 16 vCPUs, summing to 83 s.", "BoltzTraP2, band interpolation and Boltzmann transport, 3 runs (8 atoms, 4 bands): from 4 s (144 irreducible k-points) to 7 s (979 irreducible k-points) on 4 vCPUs (AMD EPYC), summing to 15 s.", "Together these used 23 vCPU-minutes."]}}